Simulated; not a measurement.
{"formula": "BaMg4Mn6O15", "space_group": "Im-3m", "property": "magnetic moments under pressure", "method": {"name": "r²SCAN+U (U = 1.7 eV on Mn), from cells of slightly less and more volume with the shape and atoms relaxed, at 0 K", "program": "dft", "known_error": "In our tests of r²SCAN on three strongly magnetic metals, the net moment's fall with pressure was within 12% of the measured one in two of them, but three times too small in YFe₂, and in 29 crystals whose d ln m/d ln V was 1 or more, another meta-GGA found no magnetic order in half, and typically differed by a factor of two in the rest."}, "notes": ["The remaining notes are on the crystal's structure and ground state.", "r²SCAN+U can choose the wrong magnetic order, or give one to a crystal that really has none."], "caution": "The crystal's structure or ground state is in some doubt; see the notes after the results.", "values": {"log_moment_slope_with_log_volume": 0.27, "hydrostatic_bulk_modulus_GPa": 137}, "structure": {"cell": {"a": 8.273}, "sites": [["Ba", "2a", 0, 0, 0], ["Mg", "8c", 0.25, 0.25, 0.25], ["Mn", "12d", 0.25, 0, 0.5], ["O", "6b", 0, 0.5, 0.5], ["O", "24h", 0, 0.266, 0.266]], "relaxed_in": "r²SCAN+U (U = 1.7 eV on Mn)", "starting_structure": "a guess, made by putting other elements into another crystal's structure, and relaxing or resizing it with learned potentials"}, "ground_state": {"method": "r²SCAN+U", "program": "dft", "energy_above_hull_meV_per_atom": 2, "magnetic_order": "ferromagnetic"}, "notes_on_the_results": {"notes": ["With 2% less and more volume (steps of 0.02 in ln V), and the shape and atoms relaxed, in the same magnetic order, the pressure changes by +2.87 and −2.63 GPa, which is a bulk modulus of 137 GPa.", "The integral of the spin density's size, which is 0.91 μB per atom, changes by −0.52% when squeezed and by +0.56% when stretched, so d ln m/d ln V is 0.27. The net moment doesn't change.", "The remaining notes are on the crystal's structure and ground state.", "The crystal's relaxation began in space group R32 with 26 atoms in the primitive cell, and ended within 0.03 Å of the higher symmetry of space group Im-3m.", "The crystal comes out as a metal with its U, which suits insulators: a U favours moments, and an order of charges or orbitals that would open a gap can be missed."]}, "run_times": {"this_property": ["r²SCAN+U relaxation in a fixed cell, 5 runs (26 atoms, 7×7×7 k-mesh, spin-polarised): from 57 s (1 step) to 2.0 min (4 steps) on 16 vCPUs (AMD EPYC), summing to 6.7 min."]}}